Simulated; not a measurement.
{"material": "Si/Si₀.₆₅₆₂₅Ge₀.₃₄₃₇₅ on Si(001)", "family": "junctions of silicon, germanium and tin", "design": {"substrate": "Si", "face": "001", "first": "Si", "second": "Si0.65625Ge0.34375"}, "junction": "Si/Si₀.₆₅₆₂₅Ge₀.₃₄₃₇₅ on Si(001)", "substrate": "Si", "face": "001", "method": "VASP. Each layer is strained to the substrate's lattice and relaxed in r²SCAN+rVV10. Its band edges are HSE06's, plus the shift that spin–orbit coupling gives the valence edge in r²SCAN. A superlattice of the two, relaxed in r²SCAN, lines them up. An alloy's conduction edge is the centre of its lowest unfolded valley. Its valence edge comes from the centre of its cell's three top levels, split again by the standard three-band formula, with its parents' calculated splitting under this strain and the cell's own strength of spin–orbit coupling.", "check_against_measurements": {"summary": "Against 19 measured junctions on (001), the barrier for holes missed by 0.10 eV on average, which passed narrowly. Most were measured by only one laboratory each, 17 have pure silicon as one side, and only three differ in tin, by up to 10%. The four barriers for electrons all join silicon to alloys with at most 35% germanium, so those in germanium-rich or tin alloys are unchecked, as are junctions of germanium with its tin alloys, the (110) face and the gaps.", "properties": {"barrier for holes": {"bar": "met", "least_change_taken_as_resolved": "0.2 eV"}, "barrier for electrons": {"bar": "missed, with only four measured junctions against the six needed, though those were 0.05 eV off on average", "least_change_taken_as_resolved": "0.2 eV"}}}, "limits": "The atoms are at rest and the interfaces abrupt. Each layer is taken as coherent and uniform, whether or not it could be grown so. This method's gaps are mostly too small, by up to about 0.3 eV in cubic III–V compounds, 0.5 in cubic II–VI ones and 0.9 in ZnO, so it can close a narrow gap that is really open. Against the centre of the top levels in cells of 256 atoms, in r²SCAN without spin–orbit coupling, an alloy's valence edge was mostly within 0.04 eV, but up to 0.12 too low in alloys of very unlike anions, whose highest, partly localised level lay up to 0.18 above it. The small cell also mixes the valleys, so the conduction edge can lie 0.3 eV above the cell's lowest level, and is then uncertain by about 0.1.", "definition": "A barrier is the step in energy that a carrier meets in passing from the first layer into the second, as the mean of the superlattice's two interfaces. For electrons it is the second layer's conduction edge less the first's, and for holes the first layer's valence edge less the second's.", "barriers_eV": {"HSE06": {"electrons": 0.112, "holes": -0.328}, "HSE06 with spin–orbit coupling": {"electrons": 0.112, "holes": -0.359}}, "alignment_as_calculated": "of type II, with electrons in the first layer and holes in the second, whose edges lie 0.76 eV apart, though its smaller barrier is near enough to zero for the method's error to change the type", "first_layer": {"material": "Si", "cell": "four atoms", "unstrained_a_by_Vegards_law_A": 5.432, "mean_strain_in_plane_percent": 0.0, "strain_along_growth_axis_percent": 0.0, "mean_tensile_stress_in_plane_GPa": 0.0, "mean_bond_lengths_A": {"Si–Si": 2.352}, "band_gap_eV": {"HSE06": 1.138, "HSE06 with spin–orbit coupling": 1.123}, "HSE06_valleys_above_conduction_edge_eV": {"Δ": [-0.0, -0.0, 0.0], "X": [0.15, 0.15, 0.15], "L": [1.1, 1.1, 1.1, 1.1], "Γ": [2.18]}, "r2SCAN_splitting_of_top_two_valence_bands_eV": 0.0, "structure_before_relaxing": {"cell_A": [[3.841, 0.0, 0.0], [0.0, 3.841, 0.0], [0.0, 0.0, 5.432]], "symbols": ["Si", "Si", "Si", "Si"], "positions_A": [[0.0, 0.0, 0.679], [1.92, 0.0, 2.037], [1.92, 1.92, 3.395], [0.0, 1.92, 4.753]]}, "structure_after_relaxing": {"cell_A": [[3.841, 0.0, 0.0], [0.0, 3.841, 0.0], [0.0, 0.0, 5.432]], "symbols": ["Si", "Si", "Si", "Si"], "positions_A": [[0.0, 0.0, 0.679], [1.92, 0.0, 2.037], [1.92, 1.92, 3.395], [0.0, 1.92, 4.753]]}}, "second_layer": {"material": "Si0.65625Ge0.34375", "cell": "one special quasirandom structure of 32 atoms", "unstrained_a_by_Vegards_law_A": 5.507, "mean_strain_in_plane_percent": -1.36, "strain_along_growth_axis_percent": 0.82, "mean_tensile_stress_in_plane_GPa": -2.2, "mean_bond_lengths_A": {"Ge–Ge": 2.421, "Si–Ge": 2.379, "Si–Si": 2.346}, "band_gap_eV": {"HSE06": 0.922, "HSE06 with spin–orbit coupling": 0.875}, "HSE06_valleys_above_conduction_edge_eV": {"Δ": [0.0, 0.0, 0.18], "X": [0.13, 0.13, 0.27], "L": [0.77, 0.76, 0.75, 0.77], "Γ": [2.11]}, "splitting_of_top_two_valence_bands_from_its_parents_under_this_strain_eV": 0.068, "small_cells_own_highest_level_above_the_valence_edge_eV": -0.002, "structure_before_relaxing": {"cell_A": [[7.682, 0.0, 0.0], [0.0, 7.682, 0.0], [0.0, 0.0, 11.157]], "symbols": ["Si", "Si", "Si", "Ge", "Si", "Si", "Si", "Si", "Ge", "Ge", "Ge", "Si", "Ge", "Si", "Si", "Si", "Si", "Ge", "Ge", "Si", "Si", "Si", "Si", "Ge", "Ge", "Si", "Ge", "Si", "Si", "Si", "Ge", "Si"], "positions_A": [[0.0, 0.0, 0.697], [1.92, 0.0, 2.092], [1.92, 1.92, 3.487], [0.0, 1.92, 4.881], [0.0, 0.0, 6.276], [1.92, 0.0, 7.67], [1.92, 1.92, 9.065], [0.0, 1.92, 10.46], [0.0, 3.841, 0.697], [1.92, 3.841, 2.092], [1.92, 5.762, 3.487], [0.0, 5.762, 4.881], [0.0, 3.841, 6.276], [1.92, 3.841, 7.67], [1.92, 5.762, 9.065], [0.0, 5.762, 10.46], [3.841, 0.0, 0.697], [5.762, 0.0, 2.092], [5.762, 1.92, 3.487], [3.841, 1.92, 4.881], [3.841, 0.0, 6.276], [5.762, 0.0, 7.67], [5.762, 1.92, 9.065], [3.841, 1.92, 10.46], [3.841, 3.841, 0.697], [5.762, 3.841, 2.092], [5.762, 5.762, 3.487], [3.841, 5.762, 4.881], [3.841, 3.841, 6.276], [5.762, 3.841, 7.67], [5.762, 5.762, 9.065], [3.841, 5.762, 10.46]]}, "structure_after_relaxing": {"cell_A": [[7.682, 0.0, 0.0], [0.0, 7.682, 0.0], [0.0, 0.0, 11.105]], "symbols": ["Si", "Si", "Si", "Ge", "Si", "Si", "Si", "Si", "Ge", "Ge", "Ge", "Si", "Ge", "Si", "Si", "Si", "Si", "Ge", "Ge", "Si", "Si", "Si", "Si", "Ge", "Ge", "Si", "Ge", "Si", "Si", "Si", "Ge", "Si"], "positions_A": [[0.033, 0.007, 0.662], [1.925, 0.021, 2.061], [1.949, 1.885, 3.474], [0.029, 1.89, 4.866], [0.002, -0.021, 6.277], [1.921, -0.007, 7.635], [1.9, 1.914, 8.992], [0.001, 1.896, 10.369], [-0.017, 3.835, 0.662], [1.92, 3.821, 2.112], [1.921, 5.802, 3.504], [0.0, 5.789, 4.894], [0.01, 3.862, 6.278], [1.944, 3.847, 7.666], [1.927, 5.768, 9.018], [0.028, 5.786, 10.396], [3.809, -0.02, 0.678], [5.759, -0.009, 2.031], [5.731, 1.934, 3.473], [3.812, 1.915, 4.888], [3.837, 0.006, 6.261], [5.761, 0.019, 7.609], [5.782, 1.905, 8.991], [3.841, 1.891, 10.373], [3.859, 3.864, 0.68], [5.763, 3.849, 2.083], [5.761, 5.748, 3.503], [3.841, 5.765, 4.915], [3.829, 3.833, 6.262], [5.737, 3.82, 7.64], [5.755, 5.775, 9.019], [3.813, 5.79, 10.401]]}}, "superlattice_before_relaxing": {"cell_A": [[7.682, 0.0, 0.0], [0.0, 7.682, 0.0], [0.0, 0.0, 32.953]], "symbols": ["Si", "Si", "Si", "Si", "Si", "Si", "Si", "Si", "Si", "Si", "Si", "Si", "Si", "Si", "Si", "Si", "Si", "Si", "Si", "Si", "Si", "Si", "Si", "Si", "Si", "Si", "Si", "Si", "Si", "Si", "Si", "Si", "Si", "Si", "Si", "Si", "Si", "Si", "Si", "Si", "Si", "Si", "Si", "Si", "Si", "Si", "Si", "Si", "Si", "Si", "Si", "Ge", "Si", "Si", "Si", "Si", "Ge", "Ge", "Ge", "Si", "Ge", "Si", "Si", "Si", "Si", "Ge", "Ge", "Si", "Si", "Si", "Si", "Ge", "Ge", "Si", "Ge", "Si", "Si", "Si", "Ge", "Si", "Si", "Si", "Si", "Ge", "Ge", "Ge", "Ge", "Si", "Si", "Ge", "Ge", "Si", "Ge", "Si", "Ge", "Si"], "positions_A": [[0.0, 0.0, 0.679], [1.92, 0.0, 2.037], [1.92, 1.92, 3.395], [0.0, 1.92, 4.753], [0.0, 0.0, 6.111], [1.92, 0.0, 7.469], [1.92, 1.92, 8.827], [0.0, 1.92, 10.185], [0.0, 0.0, 11.543], [1.92, 0.0, 12.901], [1.92, 1.92, 14.259], [0.0, 1.92, 15.617], [0.0, 3.841, 0.679], [1.92, 3.841, 2.037], [1.92, 5.762, 3.395], [0.0, 5.762, 4.753], [0.0, 3.841, 6.111], [1.92, 3.841, 7.469], [1.92, 5.762, 8.827], [0.0, 5.762, 10.185], [0.0, 3.841, 11.543], [1.92, 3.841, 12.901], [1.92, 5.762, 14.259], [0.0, 5.762, 15.617], [3.841, 0.0, 0.679], [5.762, 0.0, 2.037], [5.762, 1.92, 3.395], [3.841, 1.92, 4.753], [3.841, 0.0, 6.111], [5.762, 0.0, 7.469], [5.762, 1.92, 8.827], [3.841, 1.92, 10.185], [3.841, 0.0, 11.543], [5.762, 0.0, 12.901], [5.762, 1.92, 14.259], [3.841, 1.92, 15.617], [3.841, 3.841, 0.679], [5.762, 3.841, 2.037], [5.762, 5.762, 3.395], [3.841, 5.762, 4.753], [3.841, 3.841, 6.111], [5.762, 3.841, 7.469], [5.762, 5.762, 8.827], [3.841, 5.762, 10.185], [3.841, 3.841, 11.543], [5.762, 3.841, 12.901], [5.762, 5.762, 14.259], [3.841, 5.762, 15.617], [0.033, 0.007, 16.958], [1.925, 0.021, 18.357], [1.949, 1.885, 19.77], [0.029, 1.89, 21.162], [0.002, 7.661, 22.573], [1.921, 7.675, 23.931], [1.9, 1.914, 25.288], [0.001, 1.896, 26.665], [7.665, 3.835, 16.958], [1.92, 3.821, 18.408], [1.921, 5.802, 19.8], [0.0, 5.789, 21.19], [0.01, 3.862, 22.574], [1.944, 3.847, 23.962], [1.927, 5.768, 25.314], [0.028, 5.786, 26.692], [3.809, 7.662, 16.974], [5.759, 7.673, 18.327], [5.731, 1.934, 19.769], [3.812, 1.915, 21.184], [3.837, 0.006, 22.557], [5.761, 0.019, 23.905], [5.782, 1.905, 25.287], [3.841, 1.891, 26.669], [3.859, 3.864, 16.976], [5.763, 3.849, 18.379], [5.761, 5.748, 19.799], [3.841, 5.765, 21.211], [3.829, 3.833, 22.558], [5.737, 3.82, 23.936], [5.755, 5.775, 25.315], [3.813, 5.79, 26.697], [0.033, 0.007, 28.062], [1.925, 0.021, 29.462], [1.949, 1.885, 30.875], [0.029, 1.89, 32.267], [7.665, 3.835, 28.063], [1.92, 3.821, 29.513], [1.921, 5.802, 30.905], [0.0, 5.789, 32.295], [3.809, 7.662, 28.079], [5.759, 7.673, 29.432], [5.731, 1.934, 30.873], [3.812, 1.915, 32.288], [3.859, 3.864, 28.08], [5.763, 3.849, 29.484], [5.761, 5.748, 30.904], [3.841, 5.765, 32.315]]}, "superlattice_after_relaxing": {"cell_A": [[7.682, 0.0, 0.0], [0.0, 7.682, 0.0], [0.0, 0.0, 32.953]], "symbols": ["Si", "Si", "Si", "Si", "Si", "Si", "Si", "Si", "Si", "Si", "Si", "Si", "Si", "Si", "Si", "Si", "Si", "Si", "Si", "Si", "Si", "Si", "Si", "Si", "Si", "Si", "Si", "Si", "Si", "Si", "Si", "Si", "Si", "Si", "Si", "Si", "Si", "Si", "Si", "Si", "Si", "Si", "Si", "Si", "Si", "Si", "Si", "Si", "Si", "Si", "Si", "Ge", "Si", "Si", "Si", "Si", "Ge", "Ge", "Ge", "Si", "Ge", "Si", "Si", "Si", "Si", "Ge", "Ge", "Si", "Si", "Si", "Si", "Ge", "Ge", "Si", "Ge", "Si", "Si", "Si", "Ge", "Si", "Si", "Si", "Si", "Ge", "Ge", "Ge", "Ge", "Si", "Si", "Ge", "Ge", "Si", "Ge", "Si", "Ge", "Si"], "positions_A": [[-0.004, -0.02, 0.717], [1.926, -0.004, 2.052], [1.922, 1.919, 3.404], [-0.0, 1.921, 4.757], [-0.001, -0.001, 6.112], [1.92, -0.0, 7.47], [1.92, 1.922, 8.825], [-0.001, 1.923, 10.179], [0.002, 0.0, 11.528], [1.919, 0.001, 12.885], [1.92, 1.919, 14.244], [0.001, 1.896, 15.6], [0.009, 3.858, 0.703], [1.926, 3.843, 2.054], [1.926, 5.761, 3.411], [-0.002, 5.76, 4.755], [-0.0, 3.841, 6.113], [1.92, 3.84, 7.469], [1.92, 5.759, 8.825], [-0.0, 5.759, 10.179], [-0.003, 3.841, 11.539], [1.919, 3.84, 12.891], [1.917, 5.764, 14.24], [0.007, 5.788, 15.607], [3.843, 0.002, 0.688], [5.754, 0.001, 2.056], [5.76, 1.924, 3.403], [3.841, 1.921, 4.761], [3.842, 0.0, 6.117], [5.762, 0.0, 7.471], [5.762, 1.921, 8.825], [3.842, 1.923, 10.181], [3.84, -0.001, 11.53], [5.763, -0.001, 12.878], [5.764, 1.907, 14.246], [3.841, 1.899, 15.594], [3.831, 3.837, 0.674], [5.755, 3.838, 2.036], [5.755, 5.756, 3.401], [3.843, 5.759, 4.766], [3.841, 3.839, 6.118], [5.762, 3.84, 7.469], [5.762, 5.76, 8.824], [3.841, 5.759, 10.18], [3.845, 3.841, 11.542], [5.764, 3.843, 12.906], [5.766, 5.776, 14.252], [3.835, 5.787, 15.589], [0.031, 0.005, 16.983], [1.934, 0.02, 18.361], [1.953, 1.885, 19.774], [0.031, 1.889, 21.166], [0.003, 7.66, 22.576], [1.92, 7.675, 23.933], [1.9, 1.913, 25.286], [0.002, 1.896, 26.659], [7.661, 3.839, 16.984], [1.927, 3.825, 18.414], [1.929, 5.804, 19.807], [0.0, 5.791, 21.19], [0.011, 3.863, 22.575], [1.944, 3.848, 23.964], [1.927, 5.769, 25.313], [0.029, 5.786, 26.687], [3.813, 7.681, 16.96], [5.751, 7.678, 18.338], [5.728, 1.935, 19.782], [3.811, 1.915, 21.193], [3.837, 0.007, 22.565], [5.761, 0.02, 23.907], [5.782, 1.906, 25.286], [3.84, 1.889, 26.668], [3.863, 3.846, 16.971], [5.756, 3.848, 18.393], [5.754, 5.75, 19.806], [3.841, 5.766, 21.223], [3.829, 3.833, 22.565], [5.738, 3.821, 23.938], [5.754, 5.776, 25.315], [3.811, 5.792, 26.695], [0.033, 0.008, 28.053], [1.917, 0.022, 29.46], [1.943, 1.885, 30.875], [0.023, 1.912, 32.276], [7.666, 3.834, 28.056], [1.919, 3.819, 29.507], [1.913, 5.8, 30.898], [0.0, 5.767, 32.306], [3.809, 7.661, 28.082], [5.766, 7.673, 29.428], [5.736, 1.936, 30.863], [3.818, 1.912, 32.27], [3.858, 3.864, 28.075], [5.765, 3.85, 29.473], [5.769, 5.745, 30.896], [3.84, 5.767, 32.29]]}, "run_times": ["r²SCAN+rVV10 relaxation of a strained layer in VASP, 2 runs (4 to 32 atoms): 43 to 1,036 s each on 16 vCPUs (AMD EPYC).", "r²SCAN and HSE06 levels of a strained layer in VASP, 2 runs (4 to 32 atoms): 32 to 1,057 s each on 16 vCPUs (Intel Xeon).", "r²SCAN levels of a strained layer, without and with spin–orbit coupling, in VASP, 2 runs (4 to 32 atoms): 29 to 632 s each on 16 vCPUs (Intel Xeon).", "r²SCAN relaxation of the superlattice in VASP (96 atoms): 602 s on 60 vCPUs (Intel Xeon)."]}